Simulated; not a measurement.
{"series": "The I2 stacking fault on (0 0 0 1) in wurtzite CdS, by biaxial strain", "what_changes": "the biaxial strain", "about": "These values are gathered from the members' own records, and the series may have further members that aren't given here. A pair of members is compared in the methods that have both. The methods disagree on it if two put it in opposite orders, each by more than any stated margin, and it's otherwise too close to tell if one is within that margin. Signs are counted likewise. A percentage is null where the mean size is within the margin. Agreement between methods doesn't show that they're right.", "quantities": [{"quantity": "the fault's energy, in mJ/m²", "methods_and_checks": [{"for": ["−2% of biaxial strain", "+2% of biaxial strain"], "about": "r²SCAN relaxed a member in the DFT code, with plane waves and PAW, and any other functional is a single point on that structure, scaled to its own volume but for HSE06 and TASK. The strain lies in the fault's plane, and the crystal is free along the normal. Against measured intrinsic, I2 and single Shockley faults in 20 semiconductors, the median error was 10% (6 mJ/m²) in r²SCAN, 11% in HSE06, 18% in PBEsol and 29% in LDA. r²SCAN missed by a factor of 1.7 to 4.6 in ZnO, where it was low, and in GaN, InN, BeO, ZnS and ZnSe, where it was high. Other stackings' energies weren't checked. The effect of strain or of carriers hasn't been checked against measurements."}, {"for": ["none"], "about": "r²SCAN relaxed a member in the DFT code, with plane waves and PAW, and any other functional is a single point on that structure, scaled to its own volume but for HSE06 and TASK. Against measured intrinsic, I2 and single Shockley faults in 20 semiconductors, the median error was 10% (6 mJ/m²) in r²SCAN, 11% in HSE06, 18% in PBEsol and 29% in LDA. r²SCAN missed by a factor of 1.7 to 4.6 in ZnO, where it was low, and in GaN, InN, BeO, ZnS and ZnSe, where it was high. Other stackings' energies weren't checked."}], "members": [{"member": "−2% of biaxial strain", "r2SCAN": 8.6, "HSE06": 8.2, "PBEsol": 5.0, "LDA": 3.4}, {"member": "none", "r2SCAN": 12.2, "HSE06": 12.0, "PBEsol": 7.4, "LDA": 4.6}, {"member": "+2% of biaxial strain", "r2SCAN": 18.8, "HSE06": 18.3, "PBEsol": 12.6, "LDA": 8.8}], "agreement": {"margin": 2.0, "all methods": {"on_each_member's_sign": {"agree": 3, "disagree": 0}, "on_each_pair's_order": {"agree": 2, "disagree": 0, "too_close_to_tell": 1}}, "HSE06 against r2SCAN": {"on_each_member's_sign": {"agree": 3, "disagree": 0}, "on_each_pair's_order": {"agree": 3, "disagree": 0}, "mean_difference": -0.367, "mean_absolute_difference_as_percent_of_the_mean_size": 2.8, "mean_absolute_difference_in_changes_between_members_as_percent_of_their_mean_size": 2.9}, "PBEsol against r2SCAN": {"on_each_member's_sign": {"agree": 3, "disagree": 0}, "on_each_pair's_order": {"agree": 3, "disagree": 0}, "mean_difference": -4.87, "mean_absolute_difference_as_percent_of_the_mean_size": 36.9, "mean_absolute_difference_in_changes_between_members_as_percent_of_their_mean_size": 25.5}, "LDA against r2SCAN": {"on_each_member's_sign": {"agree": 3, "disagree": 0}, "on_each_pair's_order": {"agree": 2, "disagree": 0, "too_close_to_tell": 1}, "mean_difference": -7.6, "mean_absolute_difference_as_percent_of_the_mean_size": 57.6, "mean_absolute_difference_in_changes_between_members_as_percent_of_their_mean_size": 47.1}}}, {"quantity": "the narrowing of the gap in the repeated cell, in eV", "methods_and_checks": [{"for": ["−2% of biaxial strain", "+2% of biaxial strain"], "about": "Repeating the fault confines an edge that it doesn't bind, which lessens a narrowing or makes it negative. A lone fault has no such part. r²SCAN relaxed a member in the DFT code, with plane waves and PAW, and any other functional is a single point on that structure, scaled to its own volume but for HSE06 and TASK. Against 12 measured falls of an exciton's energy at stacking faults, HSE06's narrowing had a median error of 23% (0.03 eV). It was within 15% for six of seven faults in 4H-SiC and 78% too large for the (4,1) fault, and 31 to 52% too small in GaN, ZnO and GaAs. Other boundaries' levels weren't checked. Cells half as long again moved five narrowings by 0.02 eV (14%) on average, and more than doubled 3C-SiC's, which is polar. The effect of strain or of carriers hasn't been checked against measurements."}, {"for": ["none"], "about": "Repeating the fault confines an edge that it doesn't bind, which lessens a narrowing or makes it negative. A lone fault has no such part. r²SCAN relaxed a member in the DFT code, with plane waves and PAW, and any other functional is a single point on that structure, scaled to its own volume but for HSE06 and TASK. Against 12 measured falls of an exciton's energy at stacking faults, HSE06's narrowing had a median error of 23% (0.03 eV). It was within 15% for six of seven faults in 4H-SiC and 78% too large for the (4,1) fault, and 31 to 52% too small in GaN, ZnO and GaAs. Other boundaries' levels weren't checked. Cells half as long again moved five narrowings by 0.02 eV (14%) on average, and more than doubled 3C-SiC's, which is polar."}], "members": [{"member": "−2% of biaxial strain", "HSE06": 0.013, "r2SCAN": 0.014, "TASK": 0.019}, {"member": "none", "HSE06": 0.023, "r2SCAN": 0.023, "TASK": 0.032}, {"member": "+2% of biaxial strain", "HSE06": 0.037, "r2SCAN": 0.037, "TASK": 0.05}], "agreement": {"margin": 0.01, "all methods": {"on_each_member's_sign": {"agree": 3, "disagree": 0}, "on_each_pair's_order": {"agree": 2, "disagree": 0, "too_close_to_tell": 1}}, "r2SCAN against HSE06": {"on_each_member's_sign": {"agree": 3, "disagree": 0}, "on_each_pair's_order": {"agree": 2, "disagree": 0, "too_close_to_tell": 1}, "mean_difference": 0.000333, "mean_absolute_difference_as_percent_of_the_mean_size": 1.4, "mean_absolute_difference_in_changes_between_members_as_percent_of_their_mean_size": 4.2}, "TASK against HSE06": {"on_each_member's_sign": {"agree": 3, "disagree": 0}, "on_each_pair's_order": {"agree": 2, "disagree": 0, "too_close_to_tell": 1}, "mean_difference": 0.00933, "mean_absolute_difference_as_percent_of_the_mean_size": 38.4, "mean_absolute_difference_in_changes_between_members_as_percent_of_their_mean_size": 29.2}}}]}